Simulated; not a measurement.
{"formula": "BaPb2Cl6", "space_group": "P-31m", "property": "refractive index and optical absorption", "method": {"name": "r²SCAN with spin–orbit coupling, by independent particles, with the shift that would give HSE06's gap without the coupling, and without excitons, local fields or phonons", "program": "dft", "known_error": "In our tests it missed 15 measured gaps of compounds of Tl, Pb or Bi by 0.4 eV on average, mostly too low, and eight refractive indices were 4% too high."}, "notes": ["Each transition is smeared by 0.1 eV, which limits how well an onset is placed.", "If this is a halide perovskite, its gap with the coupling is far too narrow: in our tests by 0.5 eV with germanium, and in static cubic cells by 1.1 to 2.1 with tin and 1.5 with lead.", "The remaining notes are on the crystal's structure and ground state.", "Without spin–orbit coupling, the gap in r²SCAN+rVV10 of a halide of Tl or Pb is typically about 10% too narrow.", "With spin–orbit coupling a gap in r²SCAN+rVV10 is usually too narrow, so it needn't be nearer the real one than the gap without."], "structure": {"cell": {"a": 7.39, "c": 6.478}, "sites": [["Ba", "1a", 0, 0, 0], ["Pb", "2d", "1/3", "2/3", 0.5], ["Cl", "6k", 0.3505, 0, 0.2532]], "relaxed_in": "r²SCAN+rVV10", "starting_structure": "a calculated one from the Alexandria database"}, "values": {"refractive_index_at_long_wavelengths": 1.88, "electronic_permittivity": 3.54, "refractive_index_at_589_nm": 1.94, "refractive_index_at_589_nm_by_polarisation": {"across c": 1.96, "along c": 1.91}, "birefringence_at_long_wavelengths": 0.039, "birefringence_at_589_nm": 0.043, "abbe_number": 20, "onset_of_direct_absorption_at_1_per_μm_eV": 4.24, "onset_above_band_gap_eV": 0.34, "onset_of_direct_absorption_at_10_per_μm_eV": 4.46, "direct_absorption_at_589_nm_per_μm": 0, "efficiency_of_an_ideal_solar_cell_0.5_μm_thick_by_direct_absorption_percent": 0.0}, "ground_state": {"method": "r²SCAN+rVV10", "program": "dft", "energy_above_hull_meV_per_atom": 102, "magnetic_order": "none"}, "notes_on_the_results": {"notes": ["Every transition is moved up by 0.51 eV, which without the coupling would make the least direct gap 4.56 eV, as in HSE06. The coupling narrows r²SCAN's least direct gap by 0.67 eV, to 3.39 eV, which the shift makes 3.90 eV. It narrows r²SCAN's band gap by 0.67 eV, and the same change turns the 4.56 eV in HSE06 into 3.90 eV.", "Direct absorption that is under 1 per μm, but can still matter in a thick piece, begins at the least direct gap of 3.90 eV.", "The polarisations' onsets lie close together: their spread, from where one reaches 1 per μm to where all do, is 0.03 eV.", "Up to 11 eV, the mean ε₂, smoothed by 0.1 eV, has peaks of 3.9 at 4.8 eV, 5.6 at 6.0 eV and 4.2 at 7.1 eV.", "Without the coupling, by the same functional and shift, absorption would reach 1 per μm at 4.98 eV, which is 0.42 eV above its band gap of 4.56 eV; the spread between polarisations would be 0.26 eV; the index at 589 nm would be 1.90; the Abbe number would be 24.6; a film's efficiency would be 0.0%."]}, "run_times": {"this_property": ["r²SCAN single point, 2 runs (9 atoms): 4 s (36 k-points) and 11 s (150 k-points) on 4 vCPUs (Intel Xeon).", "r²SCAN single point with band energies, 3 runs (9 atoms, 36 k-points): from 7 s (bands at 11 k-points) to 11 s (bands at 48 k-points) on 4 vCPUs (Intel Xeon), summing to 26 s.", "HSE06 single point with band energies (9 atoms, 3×3×3 k-mesh, bands at 4 k-points): 12 s on 16 vCPUs (Intel Xeon).", "r²SCAN+SOC single point with band energies (9 atoms, 36 k-points, with a search for the band edges over many further k-points): 6 s on 16 vCPUs (Intel Xeon).", "r²SCAN+SOC single point with independent-particle optics (9 atoms, 80 k-points, 5,120-point k-mesh for the optics, 196 bands): 4.0 min on 16 vCPUs (AMD EPYC).", "r²SCAN single point with independent-particle optics (9 atoms, 80 k-points, 5,120-point k-mesh for the optics, 98 bands): 40 s on 16 vCPUs (Intel Xeon).", "r²SCAN single point with independent-particle optics (9 atoms, 80 k-points, 98 bands, k·p interpolation between the k-points): 43 s on 4 vCPUs (Intel Xeon).", "Together these used 85 vCPU-minutes."]}}